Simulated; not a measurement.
{"formula": "InZr3N2", "space_group": "P6_3/mmc", "property": "relaxed structure and formation energy", "method": {"name": "r²SCAN", "program": "dft", "known_error": "On compounds other than oxides and halides in our tests, it missed measured formation enthalpies by 0.06 eV per atom and volumes by 1.6% on average. Its competing phases and elements may have used any of our builds. Put on one zero, their energies agreed within 0.13 meV per atom in nine of ten, but about one magnetic run in fifty ended in another state."}, "notes": ["A learned potential took the relaxation's first steps, and DFT finished it. No distortion of lower symmetry was looked for, except any that an order of spins or orbitals brings, so the crystal may be unstable against one.", "The hull is built from a list of measured and predicted phases of these elements, in the same method. Most of those were relaxed by a learned potential and then loosely by DFT, which in a few left the potential's cell as it was.", "In our tests the cohesive energies of 22 transition metals missed by 0.4 eV per atom on average, and a compound carries its elements' errors in proportion.", "The states at the Fermi level are averaged over about 0.1 eV.", "A label such as Zr1 counts that element's sites, in the structure's order.", "Our list of phases has no other structure of this formula, so none was compared."], "values": {"formation_energy_eV_per_atom": -1.443, "energy_above_hull_meV_per_atom": 26, "cohesive_energy_eV_per_atom": 6.28, "band_gap_eV": 0.0, "states_at_fermi_level_per_eV_per_atom": 0.48, "unenhanced_sommerfeld_coefficient_mJ_per_K2_per_mol_of_atoms": 1.14, "density_g_per_cm3": 7.39, "volume_Å3_per_atom": 15.61, "magnetic_order": "none", "dimensions_of_bonding": 3, "is_polar": false, "nearest_neighbours_Å": {"Zr–N": 2.29, "In–Zr": 3.12}, "neighbours": {"In": "6 Zr at 3.12 Å and 6 In at 3.26 Å [anticuboctahedron]", "Zr1": "6 N at 2.29 Å and 12 Zr (6 at 3.21 and 6 at 3.26 Å) [ZrN₆ octahedron]", "Zr2": "3 N at 2.29 Å, 3 In at 3.12 Å and 9 Zr (3 at 3.21 and 6 at 3.26 Å)", "N": "6 Zr at 2.29 Å [NZr₆ octahedron]"}, "lowest_mixture_of_other_formulas": [{"formula": "InZr4N3", "space_group": "P6_3/mmc", "share_of_atoms": 0.667, "formation_energy_eV_per_atom": -1.591, "structure_is_from": "OQMD"}, {"formula": "Zr2InN", "space_group": "P6_3/mmc", "share_of_atoms": 0.333, "formation_energy_eV_per_atom": -1.223, "structure_is_from": "the Materials Project"}], "energy_above_that_mixture_meV_per_atom": 26}, "structure": {"cell": {"a": 3.258, "c": 20.374}, "sites": [["In", "2b", 0, 0, 0.25], ["Zr", "2a", 0, 0, 0], ["Zr", "4f", "1/3", "2/3", 0.128], ["N", "4f", "1/3", "2/3", 0.5642]], "relaxed_in": "r²SCAN", "before_relaxation": {"source": "a calculated one from the Open Quantum Materials Database", "space_group": "P6_3/mmc", "cell": {"a": 3.271, "c": 20.362}, "sites": [["In", "2b", 0, 0, 0.25], ["Zr", "2a", 0, 0, 0], ["Zr", "4f", "1/3", "2/3", 0.1281], ["N", "4f", "1/3", "2/3", 0.5658]]}}, "notes_on_the_results": {"notes": ["Through its 6 N, Zr1 shares edges with 12 Zr, and corners with 6 Zr (Zr–N–Zr 180°). Through its 3 N, Zr2 shares edges with 3 Zr, and corners with 9 Zr (Zr–N–Zr 91 to 180°). That count leaves out In.", "The formation energy is relative to tetragonal In, ω-Zr (lower in r²SCAN than its usual form) and N₂ molecules.", "No lower state came from starting with parallel or opposed spins."]}, "run_times": {"relaxation_and_ground_state": ["The learned potential PET-MAD, first guess at the structure, which DFT may not use (12 atoms): 15 s on 4 vCPUs (AMD EPYC).", "r²SCAN single point, 10 runs (12 atoms): from 10 s (242 k-points, light settings) to 36 s (242 k-points, spin-polarised, light settings) on 4 vCPUs (AMD EPYC), summing to 3.2 min.", "r²SCAN single point, 2 runs (24 atoms, 144 k-points, spin-polarised, light settings): 25 to 33 s each on 16 vCPUs (AMD EPYC).", "r²SCAN relaxation (12 atoms, 242 k-points, 8 steps): 15 s on 16 vCPUs (AMD EPYC).", "r²SCAN relaxation (12 atoms, 675 k-points, 5 steps): 32 s on 4 vCPUs (AMD EPYC).", "r²SCAN single point with band energies (12 atoms, 288 k-points, bands at 138 k-points): 18 s on 4 vCPUs (AMD EPYC 9R45).", "Together these used 37 vCPU-minutes."]}}